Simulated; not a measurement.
{"formula": "Rh2MnSn", "space_group": "I4/mmm", "property": "relaxed structure and ground state", "method": {"name": "OFR2", "program": "VASP 6.6.1", "in_general": "The crystal is relaxed with density functional theory in VASP, a plane-wave PAW code, using OFR2, a meta-GGA functional that takes the density's Laplacian in place of the orbitals' kinetic energy, with spin. DFT starts from a learned potential's guess (PET-MAD or PET-OMat) where that lies near the starting structure, and from the starting structure too where the guess goes far. A few collinear magnetic orders are tried wherever a moment survives, and the relaxation keeps the starting symmetry unless such an order lowers it. All this is at 0 K, for perfectly ordered crystals, without zero-point energy, spin–orbit coupling, a Hubbard U or long-range dispersion forces. VASP gives the energies, forces and stresses, and our own optimiser moves the atoms and the cell, with the stress corrected for the finite cutoff. In our tests 14 of 17 magnets with up to four atoms gave a result, for 4 to 38 core-hours each, and most larger ones hadn't after three hours on 16 CPUs. Its stress missed its energy's slope by enough to move the volumes of elemental H, Mn and Fe by 4 to 5%, and its forces on Zr were noisy by up to 0.08 eV/Å. Two elements that it doesn't take here converged in it to energies that seem too low by over 0.1 eV per atom, and a compound could do the same.", "caveats": ["In our tests this functional took one or more elements, which it isn't run on, to energies that seem too low by over 0.1 eV per atom. A compound could do the same."]}, "values": {"volume_Å3_per_atom": 14.95, "density_g_per_cm3": 10.54, "formation_energy_eV_per_atom": -0.447, "band_gap_eV": 0.0, "magnetic_order": "antiferromagnetic", "net_spin_moment_μB_per_formula_unit": 0.0, "largest_atomic_spin_moment_μB": 3.79}, "structure": {"cell": {"a": 4.176, "c": 6.858}, "sites": [["Rh", "4d", 0, 0.5, 0.25], ["Mn", "2a", 0, 0, 0], ["Sn", "2b", 0, 0, 0.5]], "relaxed_in": "OFR2", "starting_structure": "a measured one from the Crystallography Open Database", "before_relaxation": {"space_group": "Fm-3m", "cell": {"a": 6.242}, "sites": [["Rh", "8c", 0.25, 0.25, 0.25], ["Mn", "4a", 0, 0, 0], ["Sn", "4b", 0.5, 0.5, 0.5]]}}, "measured": ["Measured at an unlisted temperature, in space group Fm-3m: a = 6.242 Å (Suits, Solid State Communications 18, 423, 1976; COD 1539535). The relaxed volume is 1.6% smaller. The relaxed crystal is less symmetric than the measured one: its cell's shape differs by strains of up to 10.0%."], "notes_on_the_results": {"notes": ["Relaxed Rh₂MnSn: space group I4/mmm, 4 atoms in the primitive cell, 14.95 Å³ per atom, 10.54 g/cm³", "The crystal began in space group Fm-3m with 4 atoms in the primitive cell, and lost some of that symmetry.", "Neighbours: Rh has 4 Mn at 2.70 Å, 4 Sn at 2.70 Å and 4 Rh at 2.95 Å [cuboctahedron]. Mn has 8 Rh at 2.70 Å and 4 Sn at 2.95 Å [cuboctahedron]. Sn has 8 Rh at 2.70 Å and 4 Mn at 2.95 Å [cuboctahedron].", "Formation energy: −0.447 eV per atom, from fcc Rh (space group Fm-3m), antiferromagnetic γ-Mn (space group I4/mmm, not its usual form) and grey Sn (space group Fd-3m).", "Magnetism: antiferromagnetic, with no net moment. Spins are parallel out to 4.18 Å, and opposed in all of the Mn–Mn pairs at 4.52 Å and in none at 5.91 Å. The spins form alternating (001) layers, 3.4 Å apart. In the usual cubic axes of the undistorted crystal, they are (100) layers. The moments within atomic spheres, whose radii are about 0.4 of each atom's shortest bond and so grow with it, are Mn ±3.79, Sn ±0.03 μB.", "This is the lowest state found from six collinear starts. On the structure relaxed from parallel spins, rougher runs with fewer k-points give the states these energies in meV per Mn, by the share of Mn–Mn pairs that are opposed: parallel, 0; 1/4 at 4.39 Å and half at 6.21 Å, +55; this order (2/3 at 4.39 Å and none at 6.21 Å), +71; 2/3 at 4.39 Å and 1/3 at 6.21 Å, +74. With each relaxed and with the full k-points, this state lies 28 meV per Mn below parallel spins. The list leaves out further states, from +80 up.", "This order ends lower than in the list, after a relaxation that strains the crystal by up to 9.9%.", "Band gap (OFR2): none, so it is a metal. Its electrons could fill whole bands, but these overlap the next by at least 1.27 eV. The density of states at the Fermi level, averaged over about 0.1 eV, is 0.21 per eV per atom."]}, "run_times": {"this_calculation": ["VASP, OFR2 single point, 9 runs (spin-polarised, light settings): from 68 s (4 atoms, 4×4×4 k-mesh) to 9.6 min (8 atoms, 216 k-points) on 4 vCPUs (AMD EPYC), summing to 38 min.", "VASP, OFR2 single point, 5 runs (spin-polarised): from 6.0 min to 44 min (both of those: 16 atoms, 128 k-points, light settings) on 16 vCPUs, summing to 1.9 h.", "The learned potential PET-OMat, finite-difference Hessian to precondition DFT's relaxation, 9 runs: from 8 s to 15 s (both of those: 8 atoms) on 4 vCPUs (AMD EPYC), summing to 99 s.", "VASP, OFR2 relaxation, 9 runs (spin-polarised): from 19 min (4 atoms, 7×7×7 k-mesh, 3 steps) to 77 min (8 atoms, 150 k-points, 12 steps) on 16 vCPUs, summing to 5.5 h.", "VASP, OFR2 single point with band energies (8 atoms, 384 k-points, bands at 123 k-points, spin-polarised): 11 min on 16 vCPUs (AMD EPYC).", "Together these used 124 vCPU-hours."]}}